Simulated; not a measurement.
{"series": "Oxygen vacancies in amorphous In–Ga–Sn oxide (In:Ga:Sn = 4:1:1)", "what_changes": "the site, named by the metals about the O that was taken out", "about": "These values are gathered from the members' own records, and the series may have further members that aren't given here. A pair of members is compared in the methods that have both. The methods disagree on it if two put it in opposite orders, each by more than any stated margin, and it's otherwise too close to tell if one is within that margin. Signs are counted likewise. A percentage is null where the mean size is within the margin. Agreement between methods doesn't show that they're right.", "quantities": [{"quantity": "the level (+2/0) from the conduction edge, in eV", "methods_and_checks": ["Plane-wave PAW DFT, in periodic amorphous cells of 52 to 72 metal atoms that a learned potential quenched and r²SCAN relaxed. r²SCAN found the structures, and the hybrids are single points there. DD-PBE0 has 1/ε∞ of exact exchange, and HISS is a double range-separated hybrid. \"HSE06, relaxed\" is no single point, but has each structure converged again in HSE06. At each charge DFT relaxed starting structures about the site, and for a full shell that stayed there a learned potential proposed more. The lowest form at the site was taken, which needn't be the lowest in the cell. Where hops were searched, it then settled, step by step, into any lower minimum that it reaches with its electrons kept, either over less than 0.2 eV or, if that minimum is no hop away, by a way no higher than its lowest hop. Values are for the settled form unless they say otherwise. A vacancy lies at that O site of the perfect film which is left over when all O are matched to those by the least movement, so it can move while trapped electrons stay on some of the same metals. An ionised one often settles at another site, and its main level then includes that move. Annealing, which wasn't done, would let an ionised one find lower sites and the glass close up further about it, and so raise its levels. Where no other start held two electrons, some moved metals or an O by 1 to 3 Å to make room for them, and how fast such a form arises is unknown. A formation energy has the Fermi level at the conduction edge, counts O from ½O₂ and H from ½H₂ at rest, and has Kumagai and Oba's correction for a charge's images. A level (q/q′) is the Fermi level at which those charges tie. Levels are counted from the same method's conduction edge in the perfect cell, with its atoms at rest, so a negative one is in the gap and a positive one in the band. A site that has no such form, as one that traps nothing, has no value. A random sample of defects was repeated, across some tens of amorphous oxides of In or Sn with various other cations. From each method's conduction edge, 136 levels lay on average 0.53 eV higher in r²SCAN than in the RPA with G₀W₀'s edge, and 0.38 higher in HSE06 (20 and 14% of G₀W₀'s gap). DD-PBE0's and HISS's differed from the RPA's by 2 and 4% of it (root mean squares), though their gaps are 19 and 23% wider. None of those was a one-electron level, or that of a hydroxyl's own search. Shallow forms may ionise in a larger cell. Nothing that this method gives for defects in this film has been checked against measurements. Against six measured amorphous oxides with Sn or Mg, HSE06's gaps were on average 31% too narrow, and HISS's and DD-PBE0's 12 and 15% off (root mean squares). What follows is of the same method in oxides of In, Ga and Zn alone. We found no measured thermodynamic level or formation energy of this defect in an amorphous film, so those and their trends with composition are unchecked. In crystalline ZnO, each method makes the vacancy deep, with no stable +1 charge, as is observed. Its filled level's depth there was 32% (1.0 eV) less than its absorption peak's energy in HSE06, which misses our bar of 0.8 eV, and 9 to 11% less in DD-PBE0 and HISS. With no bar set, 53 neutral vacancies' filled levels in amorphous InGaZnO₄ were compared with the mean optical depths of states in two sorts of transistor, which were put down to vacancies only by comparison with DFT. On average HSE06's were 17 and 31% too shallow, DD-PBE0's 36 and 13% too deep, and HISS's within 15%. HSE06's gap of amorphous InGaZnO₄ is 21% under measured ones, and DD-PBE0's and HISS's are 8 to 9% over."], "members": [{"member": "cell 1, site 147 (In3)", "r²SCAN": 0.95, "HSE06": 0.79, "DD-PBE0": 0.47, "HISS": 0.47, "HSE06, relaxed": 0.73}, {"member": "cell 1, site 62 (In4)", "note": "Its trapped form is shallow in r²SCAN.", "r²SCAN": 0.51, "HSE06": 0.42, "DD-PBE0": 0.12, "HISS": 0.19}, {"member": "cell 1, site 82 (InGaSn)", "note": "Its trapped form is shallow in r²SCAN.", "r²SCAN": 0.55, "HSE06": 0.42, "DD-PBE0": 0.11, "HISS": 0.12, "HSE06, relaxed": 0.39}, {"member": "cell 1, site 86 (In2Sn)", "note": "Its defect led to a lower form of the cell.", "r²SCAN": -0.31, "HSE06": -0.41, "DD-PBE0": -0.73, "HISS": -0.72, "HSE06, relaxed": -0.46}, {"member": "cell 2, site 110 (In2Ga)", "r²SCAN": 0.43, "HSE06": 0.17, "DD-PBE0": -0.16, "HISS": -0.3, "HSE06, relaxed": 0.12}, {"member": "cell 2, site 61 (GaSn2)", "r²SCAN": 1.45, "HSE06": 1.33, "HSE06, relaxed": 1.24}, {"member": "cell 2, site 96 (In2Ga)", "r²SCAN": -0.31, "HSE06": -0.38, "DD-PBE0": -0.71, "HSE06, relaxed": -0.44}, {"member": "cell 2, site 97 (In2Ga)", "r²SCAN": 1.45, "HSE06": 1.31, "DD-PBE0": 0.99, "HISS": 1.02, "HSE06, relaxed": 1.23}, {"member": "cell 3, site 104 (In3Sn)", "r²SCAN": 0.55, "HSE06": 0.4, "DD-PBE0": 0.09, "HISS": 0.08, "HSE06, relaxed": 0.34}, {"member": "cell 3, site 115 (In2Sn2)", "note": "It traps nothing in r²SCAN."}, {"member": "cell 3, site 118 (In2Ga2)", "r²SCAN": 0.89, "DD-PBE0": 0.51, "HISS": 0.6, "HSE06, relaxed": 0.74}, {"member": "cell 3, site 149 (In3Sn)", "r²SCAN": 0.76, "HSE06": 0.62, "DD-PBE0": 0.31, "HISS": 0.34, "HSE06, relaxed": 0.59}, {"member": "cell 4, site 120 (InGa2)", "r²SCAN": 0.15, "HSE06": -0.01, "HISS": -0.42, "HSE06, relaxed": -0.03}, {"member": "cell 4, site 70 (In3)", "note": "Its trapped form is shallow in r²SCAN.", "r²SCAN": 0.79, "DD-PBE0": 0.37, "HISS": 0.42}, {"member": "cell 4, site 88 (In3)", "r²SCAN": 0.63, "HSE06": 0.47, "DD-PBE0": 0.16, "HISS": 0.16, "HSE06, relaxed": 0.44}, {"member": "cell 4, site 99 (In3)", "note": "Its trapped form is shallow in r²SCAN.", "r²SCAN": 0.81, "HSE06": 0.61, "DD-PBE0": 0.3, "HISS": 0.25, "HSE06, relaxed": 0.55}, {"member": "cell 5, site 103 (In3Ga)", "note": "Its trapped form is shallow in r²SCAN.", "r²SCAN": 0.2, "HSE06": 0.05, "DD-PBE0": -0.26, "HISS": -0.23, "HSE06, relaxed": 0.01}, {"member": "cell 5, site 152 (In3Sn)", "note": "It traps nothing in r²SCAN."}, {"member": "cell 5, site 76 (In3Ga)", "r²SCAN": 1.49, "HSE06": 1.35, "DD-PBE0": 1.04, "HISS": 1.07}, {"member": "cell 5, site 91 (In2Sn2)", "note": "Its trapped form is shallow in r²SCAN."}, {"member": "cell 6, site 113 (In2Sn)", "note": "Its trapped form is shallow in r²SCAN.", "r²SCAN": 0.72, "HSE06": 0.6, "DD-PBE0": 0.3, "HSE06, relaxed": 0.55}, {"member": "cell 6, site 123 (In3Ga)", "note": "Its trapped form is shallow in r²SCAN.", "HSE06": 0.58, "DD-PBE0": 0.27, "HISS": 0.35, "HSE06, relaxed": 0.53}, {"member": "cell 6, site 76 (In2Sn)", "note": "Its defect led to a lower form of the cell.", "HSE06": 0.66, "DD-PBE0": 0.34, "HISS": 0.46, "HSE06, relaxed": 0.62}, {"member": "cell 6, site 96 (In3Sn)", "note": "Its trapped form is shallow in r²SCAN.", "r²SCAN": 0.5, "HSE06": 0.4, "DD-PBE0": 0.09, "HISS": 0.16, "HSE06, relaxed": 0.38}]}, {"quantity": "the level (+2/0) from the conduction edge once each charge has made the most downhill of its lowest few hops, if any, in eV", "methods_and_checks": ["Plane-wave PAW DFT, in periodic amorphous cells of 52 to 72 metal atoms that a learned potential quenched and r²SCAN relaxed. r²SCAN found the structures, and the hybrids are single points there. DD-PBE0 has 1/ε∞ of exact exchange, and HISS is a double range-separated hybrid. \"HSE06, relaxed\" is no single point, but has each structure converged again in HSE06. At each charge DFT relaxed starting structures about the site, and for a full shell that stayed there a learned potential proposed more. The lowest form at the site was taken, which needn't be the lowest in the cell. Where hops were searched, it then settled, step by step, into any lower minimum that it reaches with its electrons kept, either over less than 0.2 eV or, if that minimum is no hop away, by a way no higher than its lowest hop. Values are for the settled form unless they say otherwise. A vacancy lies at that O site of the perfect film which is left over when all O are matched to those by the least movement, so it can move while trapped electrons stay on some of the same metals. An ionised one often settles at another site, and its main level then includes that move. Annealing, which wasn't done, would let an ionised one find lower sites and the glass close up further about it, and so raise its levels. Where no other start held two electrons, some moved metals or an O by 1 to 3 Å to make room for them, and how fast such a form arises is unknown. A formation energy has the Fermi level at the conduction edge, counts O from ½O₂ and H from ½H₂ at rest, and has Kumagai and Oba's correction for a charge's images. A level (q/q′) is the Fermi level at which those charges tie. Levels are counted from the same method's conduction edge in the perfect cell, with its atoms at rest, so a negative one is in the gap and a positive one in the band. A site that has no such form, as one that traps nothing, has no value. A random sample of defects was repeated, across some tens of amorphous oxides of In or Sn with various other cations. From each method's conduction edge, 136 levels lay on average 0.53 eV higher in r²SCAN than in the RPA with G₀W₀'s edge, and 0.38 higher in HSE06 (20 and 14% of G₀W₀'s gap). DD-PBE0's and HISS's differed from the RPA's by 2 and 4% of it (root mean squares), though their gaps are 19 and 23% wider. None of those was a one-electron level, or that of a hydroxyl's own search. Shallow forms may ionise in a larger cell. Nothing that this method gives for defects in this film has been checked against measurements. Against six measured amorphous oxides with Sn or Mg, HSE06's gaps were on average 31% too narrow, and HISS's and DD-PBE0's 12 and 15% off (root mean squares). What follows is of the same method in oxides of In, Ga and Zn alone. We found no measured thermodynamic level or formation energy of this defect in an amorphous film, so those and their trends with composition are unchecked. In crystalline ZnO, each method makes the vacancy deep, with no stable +1 charge, as is observed. Its filled level's depth there was 32% (1.0 eV) less than its absorption peak's energy in HSE06, which misses our bar of 0.8 eV, and 9 to 11% less in DD-PBE0 and HISS. With no bar set, 53 neutral vacancies' filled levels in amorphous InGaZnO₄ were compared with the mean optical depths of states in two sorts of transistor, which were put down to vacancies only by comparison with DFT. On average HSE06's were 17 and 31% too shallow, DD-PBE0's 36 and 13% too deep, and HISS's within 15%. HSE06's gap of amorphous InGaZnO₄ is 21% under measured ones, and DD-PBE0's and HISS's are 8 to 9% over."], "members": [{"member": "cell 1, site 147 (In3)", "r²SCAN": 1.1, "HSE06": 0.96, "HSE06, relaxed": 0.91}, {"member": "cell 1, site 62 (In4)", "note": "Its trapped form is shallow in r²SCAN.", "r²SCAN": 0.76, "HSE06": 0.6, "DD-PBE0": 0.29, "HISS": 0.3, "HSE06, relaxed": 0.53}, {"member": "cell 1, site 82 (InGaSn)", "note": "Its trapped form is shallow in r²SCAN."}, {"member": "cell 1, site 86 (In2Sn)", "note": "Its defect led to a lower form of the cell.", "r²SCAN": 0.13, "HSE06": -0.08, "DD-PBE0": -0.4, "HISS": -0.48, "HSE06, relaxed": -0.12}, {"member": "cell 2, site 110 (In2Ga)", "r²SCAN": 0.78, "HSE06": 0.46, "HISS": -0.02, "HSE06, relaxed": 0.4}, {"member": "cell 2, site 61 (GaSn2)", "r²SCAN": 1.45, "HSE06": 1.33, "HSE06, relaxed": 1.24}, {"member": "cell 2, site 96 (In2Ga)", "r²SCAN": 0.3, "HSE06": 0.18, "DD-PBE0": -0.15, "HSE06, relaxed": 0.12}, {"member": "cell 2, site 97 (In2Ga)", "r²SCAN": 1.45, "HSE06": 1.31, "DD-PBE0": 0.99, "HISS": 1.02, "HSE06, relaxed": 1.23}, {"member": "cell 3, site 104 (In3Sn)", "r²SCAN": 1.02, "HSE06": 0.86, "DD-PBE0": 0.55, "HISS": 0.57, "HSE06, relaxed": 0.78}, {"member": "cell 3, site 118 (In2Ga2)", "r²SCAN": 0.89, "DD-PBE0": 0.51, "HISS": 0.6, "HSE06, relaxed": 0.74}, {"member": "cell 3, site 149 (In3Sn)", "HSE06": 0.44, "DD-PBE0": 0.13, "HISS": 0.07, "HSE06, relaxed": 0.38}, {"member": "cell 4, site 120 (InGa2)", "r²SCAN": 0.52, "DD-PBE0": 0.01, "HISS": 0.0, "HSE06, relaxed": 0.3}, {"member": "cell 4, site 70 (In3)", "note": "Its trapped form is shallow in r²SCAN.", "r²SCAN": 0.79, "DD-PBE0": 0.37, "HISS": 0.42}, {"member": "cell 4, site 88 (In3)", "r²SCAN": 1.1, "HSE06": 0.96, "HSE06, relaxed": 0.91}, {"member": "cell 4, site 99 (In3)", "note": "Its trapped form is shallow in r²SCAN.", "r²SCAN": 1.24, "HSE06": 1.05, "DD-PBE0": 0.74, "HISS": 0.72}, {"member": "cell 5, site 103 (In3Ga)", "note": "Its trapped form is shallow in r²SCAN.", "HSE06": 0.16, "DD-PBE0": -0.15, "HISS": -0.16, "HSE06, relaxed": 0.13}, {"member": "cell 5, site 76 (In3Ga)", "r²SCAN": 1.49, "HSE06": 1.35, "DD-PBE0": 1.04, "HISS": 1.07}, {"member": "cell 5, site 91 (In2Sn2)", "note": "Its trapped form is shallow in r²SCAN."}, {"member": "cell 6, site 113 (In2Sn)", "note": "Its trapped form is shallow in r²SCAN.", "r²SCAN": 0.9, "HSE06": 0.81, "DD-PBE0": 0.5, "HISS": 0.58, "HSE06, relaxed": 0.76}, {"member": "cell 6, site 123 (In3Ga)", "note": "Its trapped form is shallow in r²SCAN.", "r²SCAN": 1.56, "HSE06": 1.5, "DD-PBE0": 1.2, "HSE06, relaxed": 1.49}, {"member": "cell 6, site 76 (In2Sn)", "note": "Its defect led to a lower form of the cell.", "r²SCAN": 1.33, "HSE06": 1.22, "DD-PBE0": 0.91, "HISS": 0.99, "HSE06, relaxed": 1.17}, {"member": "cell 6, site 96 (In3Sn)", "note": "Its trapped form is shallow in r²SCAN.", "r²SCAN": 1.44, "HSE06": 1.35, "DD-PBE0": 1.04, "HISS": 1.15}]}, {"quantity": "the level (+2/0) from the conduction edge with both charges at the chosen site, before any settling elsewhere, in eV", "methods_and_checks": ["Plane-wave PAW DFT, in periodic amorphous cells of 52 to 72 metal atoms that a learned potential quenched and r²SCAN relaxed. r²SCAN found the structures, and the hybrids are single points there. DD-PBE0 has 1/ε∞ of exact exchange, and HISS is a double range-separated hybrid. \"HSE06, relaxed\" is no single point, but has each structure converged again in HSE06. At each charge DFT relaxed starting structures about the site, and for a full shell that stayed there a learned potential proposed more. The lowest form at the site was taken, which needn't be the lowest in the cell. Where hops were searched, it then settled, step by step, into any lower minimum that it reaches with its electrons kept, either over less than 0.2 eV or, if that minimum is no hop away, by a way no higher than its lowest hop. Values are for the settled form unless they say otherwise. A vacancy lies at that O site of the perfect film which is left over when all O are matched to those by the least movement, so it can move while trapped electrons stay on some of the same metals. An ionised one often settles at another site, and its main level then includes that move. Annealing, which wasn't done, would let an ionised one find lower sites and the glass close up further about it, and so raise its levels. Where no other start held two electrons, some moved metals or an O by 1 to 3 Å to make room for them, and how fast such a form arises is unknown. A formation energy has the Fermi level at the conduction edge, counts O from ½O₂ and H from ½H₂ at rest, and has Kumagai and Oba's correction for a charge's images. A level (q/q′) is the Fermi level at which those charges tie. Levels are counted from the same method's conduction edge in the perfect cell, with its atoms at rest, so a negative one is in the gap and a positive one in the band. A site that has no such form, as one that traps nothing, has no value. A random sample of defects was repeated, across some tens of amorphous oxides of In or Sn with various other cations. From each method's conduction edge, 136 levels lay on average 0.53 eV higher in r²SCAN than in the RPA with G₀W₀'s edge, and 0.38 higher in HSE06 (20 and 14% of G₀W₀'s gap). DD-PBE0's and HISS's differed from the RPA's by 2 and 4% of it (root mean squares), though their gaps are 19 and 23% wider. None of those was a one-electron level, or that of a hydroxyl's own search. Shallow forms may ionise in a larger cell. Nothing that this method gives for defects in this film has been checked against measurements. Against six measured amorphous oxides with Sn or Mg, HSE06's gaps were on average 31% too narrow, and HISS's and DD-PBE0's 12 and 15% off (root mean squares). What follows is of the same method in oxides of In, Ga and Zn alone. We found no measured thermodynamic level or formation energy of this defect in an amorphous film, so those and their trends with composition are unchecked. In crystalline ZnO, each method makes the vacancy deep, with no stable +1 charge, as is observed. Its filled level's depth there was 32% (1.0 eV) less than its absorption peak's energy in HSE06, which misses our bar of 0.8 eV, and 9 to 11% less in DD-PBE0 and HISS. With no bar set, 53 neutral vacancies' filled levels in amorphous InGaZnO₄ were compared with the mean optical depths of states in two sorts of transistor, which were put down to vacancies only by comparison with DFT. On average HSE06's were 17 and 31% too shallow, DD-PBE0's 36 and 13% too deep, and HISS's within 15%. HSE06's gap of amorphous InGaZnO₄ is 21% under measured ones, and DD-PBE0's and HISS's are 8 to 9% over."], "members": [{"member": "cell 1, site 147 (In3)", "r²SCAN": 0.49, "HSE06": 0.27, "DD-PBE0": -0.04, "HISS": -0.12, "HSE06, relaxed": 0.22}, {"member": "cell 1, site 62 (In4)", "note": "Its trapped form is shallow in r²SCAN.", "r²SCAN": 0.51, "HSE06": 0.42, "DD-PBE0": 0.12, "HISS": 0.19}, {"member": "cell 1, site 82 (InGaSn)", "note": "Its trapped form is shallow in r²SCAN.", "r²SCAN": 0.55, "HSE06": 0.42, "DD-PBE0": 0.11, "HISS": 0.12, "HSE06, relaxed": 0.39}, {"member": "cell 1, site 86 (In2Sn)", "note": "Its defect led to a lower form of the cell.", "r²SCAN": -0.16, "HSE06": -0.13, "DD-PBE0": -0.45, "HSE06, relaxed": -0.18}, {"member": "cell 2, site 110 (In2Ga)", "r²SCAN": 0.43, "HSE06": 0.17, "DD-PBE0": -0.16, "HISS": -0.3, "HSE06, relaxed": 0.12}, {"member": "cell 2, site 61 (GaSn2)", "r²SCAN": 0.54, "HSE06": 0.32, "DD-PBE0": 0.0, "HISS": -0.06, "HSE06, relaxed": 0.26}, {"member": "cell 2, site 96 (In2Ga)", "r²SCAN": -0.31, "HSE06": -0.38, "DD-PBE0": -0.71, "HSE06, relaxed": -0.44}, {"member": "cell 2, site 97 (In2Ga)", "r²SCAN": 0.52, "HSE06": 0.42, "DD-PBE0": 0.1, "HSE06, relaxed": 0.34}, {"member": "cell 3, site 104 (In3Sn)", "r²SCAN": 0.44, "HSE06": 0.27, "DD-PBE0": -0.05, "HISS": -0.09, "HSE06, relaxed": 0.21}, {"member": "cell 3, site 118 (In2Ga2)", "r²SCAN": 0.46, "HSE06": 0.32, "DD-PBE0": 0.0, "HISS": -0.02, "HSE06, relaxed": 0.26}, {"member": "cell 3, site 149 (In3Sn)", "r²SCAN": -0.12, "HSE06": -0.31, "DD-PBE0": -0.63}, {"member": "cell 4, site 120 (InGa2)", "r²SCAN": 0.15, "HSE06": -0.01, "HISS": -0.42, "HSE06, relaxed": -0.03}, {"member": "cell 4, site 70 (In3)", "note": "Its trapped form is shallow in r²SCAN.", "r²SCAN": 0.79, "DD-PBE0": 0.37, "HISS": 0.42}, {"member": "cell 4, site 88 (In3)", "r²SCAN": 0.63, "HSE06": 0.47, "DD-PBE0": 0.16, "HISS": 0.16, "HSE06, relaxed": 0.44}, {"member": "cell 4, site 99 (In3)", "note": "Its trapped form is shallow in r²SCAN.", "r²SCAN": 0.81, "HSE06": 0.61, "DD-PBE0": 0.3, "HISS": 0.25, "HSE06, relaxed": 0.55}, {"member": "cell 5, site 103 (In3Ga)", "note": "Its trapped form is shallow in r²SCAN.", "r²SCAN": 0.2, "HSE06": 0.05, "DD-PBE0": -0.26, "HISS": -0.23, "HSE06, relaxed": 0.01}, {"member": "cell 5, site 76 (In3Ga)", "r²SCAN": 0.6, "HSE06": 0.43, "DD-PBE0": 0.11, "HISS": 0.08, "HSE06, relaxed": 0.39}, {"member": "cell 5, site 91 (In2Sn2)", "note": "Its trapped form is shallow in r²SCAN.", "r²SCAN": 0.58, "HSE06": 0.45, "HISS": 0.22, "HSE06, relaxed": 0.42}, {"member": "cell 6, site 113 (In2Sn)", "note": "Its trapped form is shallow in r²SCAN.", "r²SCAN": 0.38, "HSE06": 0.22, "DD-PBE0": -0.08, "HISS": -0.09, "HSE06, relaxed": 0.17}, {"member": "cell 6, site 123 (In3Ga)", "note": "Its trapped form is shallow in r²SCAN.", "HSE06": 0.58, "DD-PBE0": 0.27, "HISS": 0.35, "HSE06, relaxed": 0.53}, {"member": "cell 6, site 76 (In2Sn)", "note": "Its defect led to a lower form of the cell.", "HSE06": 0.66, "DD-PBE0": 0.34, "HISS": 0.46, "HSE06, relaxed": 0.62}, {"member": "cell 6, site 96 (In3Sn)", "note": "Its trapped form is shallow in r²SCAN.", "r²SCAN": 0.5, "HSE06": 0.4, "DD-PBE0": 0.09, "HISS": 0.16, "HSE06, relaxed": 0.38}]}, {"quantity": "the formation energy at charge +2, in eV", "methods_and_checks": ["Plane-wave PAW DFT, in periodic amorphous cells of 52 to 72 metal atoms that a learned potential quenched and r²SCAN relaxed. r²SCAN found the structures, and the hybrids are single points there. DD-PBE0 has 1/ε∞ of exact exchange, and HISS is a double range-separated hybrid. \"HSE06, relaxed\" is no single point, but has each structure converged again in HSE06. At each charge DFT relaxed starting structures about the site, and for a full shell that stayed there a learned potential proposed more. The lowest form at the site was taken, which needn't be the lowest in the cell. Where hops were searched, it then settled, step by step, into any lower minimum that it reaches with its electrons kept, either over less than 0.2 eV or, if that minimum is no hop away, by a way no higher than its lowest hop. Values are for the settled form unless they say otherwise. A vacancy lies at that O site of the perfect film which is left over when all O are matched to those by the least movement, so it can move while trapped electrons stay on some of the same metals. An ionised one often settles at another site, and its main level then includes that move. Annealing, which wasn't done, would let an ionised one find lower sites and the glass close up further about it, and so raise its levels. Where no other start held two electrons, some moved metals or an O by 1 to 3 Å to make room for them, and how fast such a form arises is unknown. A formation energy has the Fermi level at the conduction edge, counts O from ½O₂ and H from ½H₂ at rest, and has Kumagai and Oba's correction for a charge's images. A level (q/q′) is the Fermi level at which those charges tie. Levels are counted from the same method's conduction edge in the perfect cell, with its atoms at rest, so a negative one is in the gap and a positive one in the band. A site that has no such form, as one that traps nothing, has no value. A random sample of defects was repeated, across some tens of amorphous oxides of In or Sn with various other cations. From each method's conduction edge, 136 levels lay on average 0.53 eV higher in r²SCAN than in the RPA with G₀W₀'s edge, and 0.38 higher in HSE06 (20 and 14% of G₀W₀'s gap). DD-PBE0's and HISS's differed from the RPA's by 2 and 4% of it (root mean squares), though their gaps are 19 and 23% wider. None of those was a one-electron level, or that of a hydroxyl's own search. Shallow forms may ionise in a larger cell. Nothing that this method gives for defects in this film has been checked against measurements. Against six measured amorphous oxides with Sn or Mg, HSE06's gaps were on average 31% too narrow, and HISS's and DD-PBE0's 12 and 15% off (root mean squares). What follows is of the same method in oxides of In, Ga and Zn alone. We found no measured thermodynamic level or formation energy of this defect in an amorphous film, so those and their trends with composition are unchecked. In crystalline ZnO, each method makes the vacancy deep, with no stable +1 charge, as is observed. Its filled level's depth there was 32% (1.0 eV) less than its absorption peak's energy in HSE06, which misses our bar of 0.8 eV, and 9 to 11% less in DD-PBE0 and HISS. With no bar set, 53 neutral vacancies' filled levels in amorphous InGaZnO₄ were compared with the mean optical depths of states in two sorts of transistor, which were put down to vacancies only by comparison with DFT. On average HSE06's were 17 and 31% too shallow, DD-PBE0's 36 and 13% too deep, and HISS's within 15%. HSE06's gap of amorphous InGaZnO₄ is 21% under measured ones, and DD-PBE0's and HISS's are 8 to 9% over."], "members": [{"member": "cell 1, site 147 (In3)", "note": "Its own metals are In3Ga.", "r²SCAN": 1.72, "HSE06": 1.84, "DD-PBE0": 2.5, "HISS": 2.96, "HSE06, relaxed": 1.96}, {"member": "cell 1, site 62 (In4)", "r²SCAN": 1.92, "HSE06": 1.91, "DD-PBE0": 2.56, "HISS": 2.9, "HSE06, relaxed": 1.97}, {"member": "cell 1, site 82 (InGaSn)", "r²SCAN": 2.05, "HSE06": 2.18, "DD-PBE0": 2.84, "HISS": 3.31, "HSE06, relaxed": 2.26}, {"member": "cell 1, site 86 (In2Sn)", "note": "Its defect led to a lower form of the cell.", "r²SCAN": 2.78, "HSE06": 2.77, "DD-PBE0": 3.42, "HISS": 3.78, "HSE06, relaxed": 2.88}, {"member": "cell 2, site 110 (In2Ga)", "r²SCAN": 2.91, "HSE06": 3.27, "DD-PBE0": 3.94, "HISS": 4.7, "HSE06, relaxed": 3.38}, {"member": "cell 2, site 61 (GaSn2)", "note": "Its own metals are In3.", "r²SCAN": 1.1, "DD-PBE0": 1.79, "HISS": 2.0, "HSE06, relaxed": 1.29}, {"member": "cell 2, site 96 (In2Ga)", "r²SCAN": 3.53, "HSE06": 3.4, "DD-PBE0": 4.06, "HISS": 4.32, "HSE06, relaxed": 3.54}, {"member": "cell 2, site 97 (In2Ga)", "note": "Its own metals are In3.", "r²SCAN": 1.19, "DD-PBE0": 1.98, "HISS": 2.4, "HSE06, relaxed": 1.46}, {"member": "cell 3, site 104 (In3Sn)", "r²SCAN": 2.56, "HSE06": 2.45, "DD-PBE0": 3.11, "HISS": 3.39, "HSE06, relaxed": 2.6}, {"member": "cell 3, site 115 (In2Sn2)", "note": "Its own metals are InGaSn.", "r²SCAN": 1.78, "HSE06": 1.8, "DD-PBE0": 2.46, "HISS": 2.93, "HSE06, relaxed": 1.91}, {"member": "cell 3, site 118 (In2Ga2)", "note": "Its own metals are InGa3.", "r²SCAN": 1.61, "HSE06": 1.56, "DD-PBE0": 2.21, "HISS": 2.51, "HSE06, relaxed": 1.73}, {"member": "cell 3, site 149 (In3Sn)", "note": "Its own metals are InGaSn.", "r²SCAN": 1.87, "HSE06": 1.87, "DD-PBE0": 2.52, "HISS": 2.87}, {"member": "cell 4, site 120 (InGa2)", "r²SCAN": 3.78, "HSE06": 3.74, "DD-PBE0": 4.4, "HISS": 4.76, "HSE06, relaxed": 3.76}, {"member": "cell 4, site 70 (In3)", "r²SCAN": 2.29, "HSE06": 2.3, "DD-PBE0": 2.96, "HISS": 3.35, "HSE06, relaxed": 2.35}, {"member": "cell 4, site 88 (In3)", "r²SCAN": 2.28, "HSE06": 2.29, "DD-PBE0": 2.95, "HISS": 3.33, "HSE06, relaxed": 2.34}, {"member": "cell 4, site 99 (In3)", "r²SCAN": 1.83, "HSE06": 2.06, "DD-PBE0": 2.72, "HISS": 3.28, "HSE06, relaxed": 2.17}, {"member": "cell 5, site 103 (In3Ga)", "r²SCAN": 3.58, "HSE06": 3.71, "DD-PBE0": 4.37, "HISS": 4.93, "HSE06, relaxed": 3.76}, {"member": "cell 5, site 152 (In3Sn)", "r²SCAN": 2.0, "HSE06": 2.11, "DD-PBE0": 2.77, "HISS": 3.23, "HSE06, relaxed": 2.16}, {"member": "cell 5, site 76 (In3Ga)", "note": "Its own metals are In2Ga2.", "HSE06": 1.04, "DD-PBE0": 1.69, "HISS": 1.85, "HSE06, relaxed": 1.09}, {"member": "cell 5, site 91 (In2Sn2)", "note": "Its own metals are In3Ga."}, {"member": "cell 6, site 113 (In2Sn)", "note": "Its own metals are In3Sn.", "r²SCAN": 2.2, "HSE06": 2.24, "DD-PBE0": 2.9, "HISS": 3.37, "HSE06, relaxed": 2.31}, {"member": "cell 6, site 123 (In3Ga)", "r²SCAN": 2.78, "HSE06": 2.8, "DD-PBE0": 3.45, "HISS": 3.84, "HSE06, relaxed": 2.88}, {"member": "cell 6, site 76 (In2Sn)", "note": "Its defect led to a lower form of the cell.", "r²SCAN": 2.24, "HSE06": 2.12, "DD-PBE0": 2.78, "HISS": 3.06, "HSE06, relaxed": 2.18}, {"member": "cell 6, site 96 (In3Sn)", "r²SCAN": 2.8, "HSE06": 2.74, "DD-PBE0": 3.4, "HISS": 3.73, "HSE06, relaxed": 2.78}]}, {"quantity": "the formation energy at charge 0, in eV", "methods_and_checks": ["Plane-wave PAW DFT, in periodic amorphous cells of 52 to 72 metal atoms that a learned potential quenched and r²SCAN relaxed. r²SCAN found the structures, and the hybrids are single points there. DD-PBE0 has 1/ε∞ of exact exchange, and HISS is a double range-separated hybrid. \"HSE06, relaxed\" is no single point, but has each structure converged again in HSE06. At each charge DFT relaxed starting structures about the site, and for a full shell that stayed there a learned potential proposed more. The lowest form at the site was taken, which needn't be the lowest in the cell. Where hops were searched, it then settled, step by step, into any lower minimum that it reaches with its electrons kept, either over less than 0.2 eV or, if that minimum is no hop away, by a way no higher than its lowest hop. Values are for the settled form unless they say otherwise. A vacancy lies at that O site of the perfect film which is left over when all O are matched to those by the least movement, so it can move while trapped electrons stay on some of the same metals. An ionised one often settles at another site, and its main level then includes that move. Annealing, which wasn't done, would let an ionised one find lower sites and the glass close up further about it, and so raise its levels. Where no other start held two electrons, some moved metals or an O by 1 to 3 Å to make room for them, and how fast such a form arises is unknown. A formation energy has the Fermi level at the conduction edge, counts O from ½O₂ and H from ½H₂ at rest, and has Kumagai and Oba's correction for a charge's images. A level (q/q′) is the Fermi level at which those charges tie. Levels are counted from the same method's conduction edge in the perfect cell, with its atoms at rest, so a negative one is in the gap and a positive one in the band. A site that has no such form, as one that traps nothing, has no value. A random sample of defects was repeated, across some tens of amorphous oxides of In or Sn with various other cations. From each method's conduction edge, 136 levels lay on average 0.53 eV higher in r²SCAN than in the RPA with G₀W₀'s edge, and 0.38 higher in HSE06 (20 and 14% of G₀W₀'s gap). DD-PBE0's and HISS's differed from the RPA's by 2 and 4% of it (root mean squares), though their gaps are 19 and 23% wider. None of those was a one-electron level, or that of a hydroxyl's own search. Shallow forms may ionise in a larger cell. Nothing that this method gives for defects in this film has been checked against measurements. Against six measured amorphous oxides with Sn or Mg, HSE06's gaps were on average 31% too narrow, and HISS's and DD-PBE0's 12 and 15% off (root mean squares). What follows is of the same method in oxides of In, Ga and Zn alone. We found no measured thermodynamic level or formation energy of this defect in an amorphous film, so those and their trends with composition are unchecked. In crystalline ZnO, each method makes the vacancy deep, with no stable +1 charge, as is observed. Its filled level's depth there was 32% (1.0 eV) less than its absorption peak's energy in HSE06, which misses our bar of 0.8 eV, and 9 to 11% less in DD-PBE0 and HISS. With no bar set, 53 neutral vacancies' filled levels in amorphous InGaZnO₄ were compared with the mean optical depths of states in two sorts of transistor, which were put down to vacancies only by comparison with DFT. On average HSE06's were 17 and 31% too shallow, DD-PBE0's 36 and 13% too deep, and HISS's within 15%. HSE06's gap of amorphous InGaZnO₄ is 21% under measured ones, and DD-PBE0's and HISS's are 8 to 9% over."], "members": [{"member": "cell 1, site 147 (In3)", "r²SCAN": 3.62, "HSE06": 3.42, "DD-PBE0": 3.44, "HISS": 3.91, "HSE06, relaxed": 3.42}, {"member": "cell 1, site 62 (In4)", "note": "Its trapped form is shallow in r²SCAN.", "r²SCAN": 2.95, "HSE06": 2.74, "DD-PBE0": 2.79, "HISS": 3.29, "HSE06, relaxed": 2.69}, {"member": "cell 1, site 82 (InGaSn)", "note": "Its trapped form is shallow in r²SCAN.", "r²SCAN": 3.15, "HSE06": 3.02, "DD-PBE0": 3.05, "HISS": 3.56, "HSE06, relaxed": 3.03}, {"member": "cell 1, site 86 (In2Sn)", "note": "Its defect led to a lower form of the cell.", "r²SCAN": 2.15, "HSE06": 1.95, "DD-PBE0": 1.96, "HISS": 2.35, "HSE06, relaxed": 1.96}, {"member": "cell 2, site 110 (In2Ga)", "r²SCAN": 3.76, "HSE06": 3.61, "DD-PBE0": 3.63, "HISS": 4.09, "HSE06, relaxed": 3.62}, {"member": "cell 2, site 61 (GaSn2)", "r²SCAN": 4.0, "HSE06": 3.79, "DD-PBE0": 3.82, "HISS": 4.32, "HSE06, relaxed": 3.77}, {"member": "cell 2, site 96 (In2Ga)", "r²SCAN": 2.92, "HSE06": 2.63, "DD-PBE0": 2.65, "HISS": 2.97, "HSE06, relaxed": 2.65}, {"member": "cell 2, site 97 (In2Ga)", "r²SCAN": 4.08, "HSE06": 3.93, "DD-PBE0": 3.96, "HISS": 4.44, "HSE06, relaxed": 3.92}, {"member": "cell 3, site 104 (In3Sn)", "r²SCAN": 3.65, "HSE06": 3.25, "DD-PBE0": 3.28, "HISS": 3.55, "HSE06, relaxed": 3.27}, {"member": "cell 3, site 118 (In2Ga2)", "r²SCAN": 3.39, "HSE06": 3.21, "DD-PBE0": 3.23, "HISS": 3.71, "HSE06, relaxed": 3.21}, {"member": "cell 3, site 149 (In3Sn)", "r²SCAN": 3.39, "HSE06": 3.12, "DD-PBE0": 3.14, "HISS": 3.56, "HSE06, relaxed": 3.17}, {"member": "cell 4, site 120 (InGa2)", "r²SCAN": 4.08, "HSE06": 3.73, "DD-PBE0": 3.74, "HISS": 3.92, "HSE06, relaxed": 3.7}, {"member": "cell 4, site 70 (In3)", "note": "Its trapped form is shallow in r²SCAN.", "r²SCAN": 3.88, "HSE06": 3.65, "DD-PBE0": 3.69, "HISS": 4.2, "HSE06, relaxed": 3.63}, {"member": "cell 4, site 88 (In3)", "r²SCAN": 3.54, "HSE06": 3.23, "DD-PBE0": 3.26, "HISS": 3.65, "HSE06, relaxed": 3.22}, {"member": "cell 4, site 99 (In3)", "note": "Its trapped form is shallow in r²SCAN.", "r²SCAN": 3.45, "HSE06": 3.29, "DD-PBE0": 3.32, "HISS": 3.78, "HSE06, relaxed": 3.27}, {"member": "cell 5, site 103 (In3Ga)", "note": "Its trapped form is shallow in r²SCAN.", "r²SCAN": 3.97, "HSE06": 3.8, "DD-PBE0": 3.85, "HISS": 4.47, "HSE06, relaxed": 3.79}, {"member": "cell 5, site 76 (In3Ga)", "r²SCAN": 4.11, "HSE06": 3.75, "DD-PBE0": 3.77, "HISS": 3.99, "HSE06, relaxed": 3.73}, {"member": "cell 5, site 91 (In2Sn2)", "note": "Its trapped form is shallow in r²SCAN.", "r²SCAN": 3.56, "HSE06": 3.33, "DD-PBE0": 3.37, "HISS": 3.82, "HSE06, relaxed": 3.33}, {"member": "cell 6, site 113 (In2Sn)", "note": "Its trapped form is shallow in r²SCAN.", "r²SCAN": 3.64, "HSE06": 3.44, "DD-PBE0": 3.5, "HISS": 4.03, "HSE06, relaxed": 3.42}, {"member": "cell 6, site 123 (In3Ga)", "note": "Its trapped form is shallow in r²SCAN.", "r²SCAN": 4.13, "HSE06": 3.95, "DD-PBE0": 4.0, "HISS": 4.55, "HSE06, relaxed": 3.93}, {"member": "cell 6, site 76 (In2Sn)", "note": "Its defect led to a lower form of the cell.", "r²SCAN": 3.54, "HSE06": 3.43, "DD-PBE0": 3.46, "HISS": 3.99, "HSE06, relaxed": 3.42}, {"member": "cell 6, site 96 (In3Sn)", "note": "Its trapped form is shallow in r²SCAN.", "r²SCAN": 3.8, "HSE06": 3.54, "DD-PBE0": 3.59, "HISS": 4.06, "HSE06, relaxed": 3.53}], "agreement": {"margin": 0.05, "all methods": {"on_each_member's_sign": {"agree": 22, "disagree": 0}, "on_each_pair's_order": {"agree": 183, "disagree": 20, "too_close_to_tell": 28}}, "HSE06 against r²SCAN": {"on_each_member's_sign": {"agree": 22, "disagree": 0}, "on_each_pair's_order": {"agree": 200, "disagree": 5, "too_close_to_tell": 26}, "mean_difference": -0.225, "mean_absolute_difference_as_percent_of_the_mean_size": 6.3, "mean_absolute_difference_in_changes_between_members_as_percent_of_their_mean_size": 17.1}, "DD-PBE0 against r²SCAN": {"on_each_member's_sign": {"agree": 22, "disagree": 0}, "on_each_pair's_order": {"agree": 200, "disagree": 6, "too_close_to_tell": 25}, "mean_difference": -0.194, "mean_absolute_difference_as_percent_of_the_mean_size": 5.4, "mean_absolute_difference_in_changes_between_members_as_percent_of_their_mean_size": 17.9}, "HISS against r²SCAN": {"on_each_member's_sign": {"agree": 22, "disagree": 0}, "on_each_pair's_order": {"agree": 185, "disagree": 20, "too_close_to_tell": 26}, "mean_difference": 0.248, "mean_absolute_difference_as_percent_of_the_mean_size": 7.9, "mean_absolute_difference_in_changes_between_members_as_percent_of_their_mean_size": 39.5}, "HSE06, relaxed against r²SCAN": {"on_each_member's_sign": {"agree": 22, "disagree": 0}, "on_each_pair's_order": {"agree": 201, "disagree": 5, "too_close_to_tell": 25}, "mean_difference": -0.231, "mean_absolute_difference_as_percent_of_the_mean_size": 6.4, "mean_absolute_difference_in_changes_between_members_as_percent_of_their_mean_size": 17.2}}}, {"quantity": "the barrier of the lowest hop found at charge +2 (the vacancy moves), in eV", "methods_and_checks": ["Plane-wave PAW DFT, in periodic amorphous cells of 52 to 72 metal atoms that a learned potential quenched and r²SCAN relaxed. r²SCAN found the structures, and the hybrids are single points there. DD-PBE0 has 1/ε∞ of exact exchange, and HISS is a double range-separated hybrid. \"HSE06, relaxed\" is no single point, but has each structure converged again in HSE06. At each charge DFT relaxed starting structures about the site, and for a full shell that stayed there a learned potential proposed more. The lowest form at the site was taken, which needn't be the lowest in the cell. Where hops were searched, it then settled, step by step, into any lower minimum that it reaches with its electrons kept, either over less than 0.2 eV or, if that minimum is no hop away, by a way no higher than its lowest hop. Values are for the settled form unless they say otherwise. A vacancy lies at that O site of the perfect film which is left over when all O are matched to those by the least movement, so it can move while trapped electrons stay on some of the same metals. An ionised one often settles at another site, and its main level then includes that move. Annealing, which wasn't done, would let an ionised one find lower sites and the glass close up further about it, and so raise its levels. Where no other start held two electrons, some moved metals or an O by 1 to 3 Å to make room for them, and how fast such a form arises is unknown. A hop moves an O or H by over 1.5 Å to another site, or changes what an H is bonded to. It keeps any trapped electrons at every minimum and saddle on its way, and in r²SCAN has a barrier back of at least 0.15 eV. Its barrier is r²SCAN's highest saddle over the start, with no zero-point energy or correction for images. Where it has several, those within 0.1 eV of that one were tested too, and some lower ones, as where its prefactor is large. Its rate adds the waiting time over any of them that lengthens the wait by a quarter or more in some method. An untested one may still be the slowest. A rate is along that one way, and counts no time in any minimum but the start. A hop's end may fall further. A single hop may be undone, so these aren't the activation energies of diffusion. A hop is a site's lowest of its sort in r²SCAN, even where the defect would sooner ionise. A site has no value where none of that sort was converged, and may have none where its search suggests a lower one, so those that have one needn't be typical. Nor has it one in a method in which the hop is shallow, with a filled level at its start or a counted saddle over the conduction edge or within 0.3 eV of it. A random sample of defects was repeated, across some tens of amorphous oxides of In or Sn with various other cations. Against the RPA at the same structures, 227 barriers differed by 14% of their mean in r²SCAN, 8% in HSE06, 7% in DD-PBE0 and 18% in HISS (root mean squares). On average r²SCAN's were 7% lower, and HISS's 7% higher. The following tests are of the same methods in amorphous In–Ga–Zn oxides, and not in this film. Converged again in cells eight times as large, in r²SCAN at the lower cutoff, 61 barriers moved by 0.10 eV (root mean square; 12% of their mean), and most where the defect rearranges the film widely. Nine more had saddles whose filled level lay over r²SCAN's conduction edge or within 0.3 eV of it, and at least four of those ionised. Even with their electrons kept at the defect, the nine fell by 25% on average (17% in HSE06 at those structures), and two by over 75%. Nothing that this method gives for defects in this film has been checked against measurements. Against six measured amorphous oxides with Sn or Mg, HSE06's gaps were on average 31% too narrow, and HISS's and DD-PBE0's 12 and 15% off (root mean squares). What follows is of the same method in oxides of In, Ga and Zn alone. We found no measured barrier or rate that is known to be this defect's, so these values are unchecked. Models of films' anneals and transistors' drift that were built on like calculations have missed their tests against measurements."], "members": [{"member": "cell 1, site 147 (In3)", "note": "Its own metals are In3Ga.", "r²SCAN": 0.32, "HSE06": 0.23, "DD-PBE0": 0.23, "HISS": 0.17, "HSE06, relaxed": 0.24}, {"member": "cell 1, site 62 (In4)", "r²SCAN": 0.91, "DD-PBE0": 1.18, "HISS": 1.54, "HSE06, relaxed": 1.18}, {"member": "cell 1, site 82 (InGaSn)", "r²SCAN": 0.6, "HSE06": 0.6, "DD-PBE0": 0.6, "HISS": 0.61, "HSE06, relaxed": 0.61}, {"member": "cell 1, site 86 (In2Sn)", "note": "Its defect led to a lower form of the cell.", "r²SCAN": 0.89}, {"member": "cell 2, site 110 (In2Ga)", "r²SCAN": 0.26, "HSE06": 0.08, "DD-PBE0": 0.08, "HSE06, relaxed": 0.1}, {"member": "cell 2, site 61 (GaSn2)", "note": "Its own metals are In3.", "r²SCAN": 1.42, "HSE06": 1.61, "DD-PBE0": 1.62, "HSE06, relaxed": 1.58}, {"member": "cell 2, site 96 (In2Ga)", "HSE06": 0.72, "DD-PBE0": 0.73, "HISS": 0.84}, {"member": "cell 2, site 97 (In2Ga)", "note": "Its own metals are In3.", "r²SCAN": 1.31, "HSE06": 1.35, "DD-PBE0": 1.35, "HISS": 1.44, "HSE06, relaxed": 1.33}, {"member": "cell 3, site 104 (In3Sn)", "r²SCAN": 0.4, "HSE06": 0.41, "DD-PBE0": 0.41, "HISS": 0.48, "HSE06, relaxed": 0.4}, {"member": "cell 3, site 115 (In2Sn2)", "note": "Its own metals are InGaSn.", "r²SCAN": 0.43, "HISS": 0.2}, {"member": "cell 3, site 118 (In2Ga2)", "note": "Its own metals are InGa3.", "r²SCAN": 0.32, "HISS": 0.42, "HSE06, relaxed": 0.35}, {"member": "cell 3, site 149 (In3Sn)", "note": "Its own metals are InGaSn.", "r²SCAN": 0.39, "HSE06": 0.29, "DD-PBE0": 0.29, "HISS": 0.25, "HSE06, relaxed": 0.24}, {"member": "cell 4, site 70 (In3)", "r²SCAN": 0.8, "HSE06": 0.91, "DD-PBE0": 0.91, "HISS": 1.06, "HSE06, relaxed": 0.88}, {"member": "cell 4, site 88 (In3)", "r²SCAN": 0.44, "HSE06": 0.56, "DD-PBE0": 0.56, "HSE06, relaxed": 0.53}, {"member": "cell 4, site 99 (In3)", "HSE06": 0.39, "DD-PBE0": 0.4, "HISS": 0.45, "HSE06, relaxed": 0.39}, {"member": "cell 5, site 103 (In3Ga)", "r²SCAN": 0.53, "HSE06": 0.55, "DD-PBE0": 0.56, "HISS": 0.61, "HSE06, relaxed": 0.53}, {"member": "cell 5, site 152 (In3Sn)", "r²SCAN": 0.57, "HSE06": 0.63, "DD-PBE0": 0.63, "HSE06, relaxed": 0.6}, {"member": "cell 5, site 76 (In3Ga)", "note": "Its own metals are In2Ga2.", "HSE06": 1.29, "DD-PBE0": 1.3, "HISS": 1.66, "HSE06, relaxed": 1.28}, {"member": "cell 5, site 91 (In2Sn2)", "note": "Its own metals are In3Ga.", "r²SCAN": 1.12, "HSE06": 1.02, "HISS": 0.86, "HSE06, relaxed": 1.03}, {"member": "cell 6, site 113 (In2Sn)", "note": "Its own metals are In3Sn.", "r²SCAN": 0.43, "HSE06": 0.42, "DD-PBE0": 0.42, "HISS": 0.4, "HSE06, relaxed": 0.42}, {"member": "cell 6, site 123 (In3Ga)", "r²SCAN": 0.38, "HSE06": 0.37, "DD-PBE0": 0.38, "HISS": 0.48, "HSE06, relaxed": 0.38}, {"member": "cell 6, site 76 (In2Sn)", "note": "Its defect led to a lower form of the cell.", "r²SCAN": 0.5, "HSE06": 0.72, "DD-PBE0": 0.72, "HISS": 0.96, "HSE06, relaxed": 0.71}, {"member": "cell 6, site 96 (In3Sn)", "HSE06, relaxed": 0.66}]}, {"quantity": "the barrier of the lowest hop found at charge 0 (the vacancy moves), in eV", "methods_and_checks": ["Plane-wave PAW DFT, in periodic amorphous cells of 52 to 72 metal atoms that a learned potential quenched and r²SCAN relaxed. r²SCAN found the structures, and the hybrids are single points there. DD-PBE0 has 1/ε∞ of exact exchange, and HISS is a double range-separated hybrid. \"HSE06, relaxed\" is no single point, but has each structure converged again in HSE06. At each charge DFT relaxed starting structures about the site, and for a full shell that stayed there a learned potential proposed more. The lowest form at the site was taken, which needn't be the lowest in the cell. Where hops were searched, it then settled, step by step, into any lower minimum that it reaches with its electrons kept, either over less than 0.2 eV or, if that minimum is no hop away, by a way no higher than its lowest hop. Values are for the settled form unless they say otherwise. A vacancy lies at that O site of the perfect film which is left over when all O are matched to those by the least movement, so it can move while trapped electrons stay on some of the same metals. An ionised one often settles at another site, and its main level then includes that move. Annealing, which wasn't done, would let an ionised one find lower sites and the glass close up further about it, and so raise its levels. Where no other start held two electrons, some moved metals or an O by 1 to 3 Å to make room for them, and how fast such a form arises is unknown. A hop moves an O or H by over 1.5 Å to another site, or changes what an H is bonded to. It keeps any trapped electrons at every minimum and saddle on its way, and in r²SCAN has a barrier back of at least 0.15 eV. Its barrier is r²SCAN's highest saddle over the start, with no zero-point energy or correction for images. Where it has several, those within 0.1 eV of that one were tested too, and some lower ones, as where its prefactor is large. Its rate adds the waiting time over any of them that lengthens the wait by a quarter or more in some method. An untested one may still be the slowest. A rate is along that one way, and counts no time in any minimum but the start. A hop's end may fall further. A single hop may be undone, so these aren't the activation energies of diffusion. A hop is a site's lowest of its sort in r²SCAN, even where the defect would sooner ionise. A site has no value where none of that sort was converged, and may have none where its search suggests a lower one, so those that have one needn't be typical. Nor has it one in a method in which the hop is shallow, with a filled level at its start or a counted saddle over the conduction edge or within 0.3 eV of it. A random sample of defects was repeated, across some tens of amorphous oxides of In or Sn with various other cations. Against the RPA at the same structures, 227 barriers differed by 14% of their mean in r²SCAN, 8% in HSE06, 7% in DD-PBE0 and 18% in HISS (root mean squares). On average r²SCAN's were 7% lower, and HISS's 7% higher. The following tests are of the same methods in amorphous In–Ga–Zn oxides, and not in this film. Converged again in cells eight times as large, in r²SCAN at the lower cutoff, 61 barriers moved by 0.10 eV (root mean square; 12% of their mean), and most where the defect rearranges the film widely. Nine more had saddles whose filled level lay over r²SCAN's conduction edge or within 0.3 eV of it, and at least four of those ionised. Even with their electrons kept at the defect, the nine fell by 25% on average (17% in HSE06 at those structures), and two by over 75%. Nothing that this method gives for defects in this film has been checked against measurements. Against six measured amorphous oxides with Sn or Mg, HSE06's gaps were on average 31% too narrow, and HISS's and DD-PBE0's 12 and 15% off (root mean squares). What follows is of the same method in oxides of In, Ga and Zn alone. We found no measured barrier or rate that is known to be this defect's, so these values are unchecked. Models of films' anneals and transistors' drift that were built on like calculations have missed their tests against measurements."], "members": [{"member": "cell 1, site 86 (In2Sn)", "note": "Its defect led to a lower form of the cell. In r²SCAN it would probably ionise first.", "r²SCAN": 2.91, "HSE06": 3.2, "DD-PBE0": 3.25, "HISS": 3.73, "HSE06, relaxed": 3.19}, {"member": "cell 2, site 96 (In2Ga)", "note": "In r²SCAN it would probably ionise first.", "r²SCAN": 1.17, "HSE06": 1.24, "DD-PBE0": 1.26, "HISS": 1.45, "HSE06, relaxed": 1.19}, {"member": "cell 3, site 149 (In3Sn)", "note": "In r²SCAN it would probably ionise first.", "DD-PBE0": 1.04}, {"member": "cell 4, site 120 (InGa2)", "note": "In r²SCAN it would probably ionise first.", "r²SCAN": 2.26, "HSE06": 2.2, "DD-PBE0": 2.22, "HISS": 2.39, "HSE06, relaxed": 2.23}, {"member": "cell 5, site 103 (In3Ga)", "DD-PBE0": 0.49, "HISS": 0.43}, {"member": "cell 6, site 96 (In3Sn)", "note": "In r²SCAN it would probably ionise first.", "DD-PBE0": 2.09}], "agreement": {"margin": 0.05, "all methods": {"on_each_member's_sign": {"agree": 4, "disagree": 0}, "on_each_pair's_order": {"agree": 6, "disagree": 0}}, "HISS against DD-PBE0": {"on_each_member's_sign": {"agree": 4, "disagree": 0}, "on_each_pair's_order": {"agree": 6, "disagree": 0}, "mean_difference": 0.195, "mean_absolute_difference_as_percent_of_the_mean_size": 12.5, "mean_absolute_difference_in_changes_between_members_as_percent_of_their_mean_size": 17.7}, "r²SCAN against DD-PBE0": {"on_each_member's_sign": {"agree": 3, "disagree": 0}, "on_each_pair's_order": {"agree": 3, "disagree": 0}, "mean_difference": -0.13, "mean_absolute_difference_as_percent_of_the_mean_size": 7.0, "mean_absolute_difference_in_changes_between_members_as_percent_of_their_mean_size": 19.1}, "HSE06 against DD-PBE0": {"on_each_member's_sign": {"agree": 3, "disagree": 0}, "on_each_pair's_order": {"agree": 3, "disagree": 0}, "mean_difference": -0.03, "mean_absolute_difference_as_percent_of_the_mean_size": 1.3, "mean_absolute_difference_in_changes_between_members_as_percent_of_their_mean_size": 1.5}, "HSE06, relaxed against DD-PBE0": {"on_each_member's_sign": {"agree": 3, "disagree": 0}, "on_each_pair's_order": {"agree": 3, "disagree": 0}, "mean_difference": -0.04, "mean_absolute_difference_as_percent_of_the_mean_size": 2.1, "mean_absolute_difference_in_changes_between_members_as_percent_of_their_mean_size": 4.0}}}]}